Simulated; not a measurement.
{"property": "how strain changes a point defect's energies", "host": "B2 RuAl", "formula": "RuAl", "defect": "Ag on a site of Ru", "symbol": "Ag_Ru", "method": "Plane-wave PAW DFT, in a supercell of 128 sites with 6×6×6 k-points, Methfessel–Paxton smearing of 0.2 eV and the defect's own symmetry, at 0 K and without vibrations, dispersion or spin–orbit coupling. It started on that site and was rattled and relaxed, and no other site was searched. PBEsol relaxed the atoms to 0.005 eV/Å without strain, and to 0.01 at each strain of the series. r²SCAN and RPBE each moved the atoms again, without strain. Each method has its own lattice and elastic constants, and its cutoff's middle is 390 eV in PBEsol, 450 eV in r²SCAN and 390 eV in RPBE. Each relaxed cell was searched for lower electronic states of that symmetry. A strained one starts from the unstrained structure and magnetic order, so another form may come lower under strain. Dipoles come from the stress less the perfect supercell's, averaged over the defect's own symmetry.", "known_error": "On about 4×4×4 k-points the main method (PBEsol, or RPBE in Fe, Co and Ni) missed 63 measured volumes of solutes and vacancies in elemental metals by just over 25% of their mean size on average, with every clear sign right, which narrowly fails a mark that was set beforehand. It was worst in iron and for both vacancies that were checked, whose contractions came out about twice the measured ones. No compound was checked. The series' departures from straight lines depend on the k-mesh, and are unsure.", "definitions": "Strain and stress are positive in tension. The conventional cell's a lies along x and its b in the plane of x and y, and tensors are listed as xx, yy, zz, yz, xz and xy. The elastic dipole is minus the formation energy's slope in the strain, with the atoms' chemical potentials fixed. The relaxation volume is that energy's slope in the pressure, where 1 Å³ is 6.24 meV/GPa. It's the crystal's change of volume at a fixed number of sites. An atom's listed neighbours are only its nearest, and may leave out bonds that are over about a tenth longer. Under biaxial strain the crystal is a film on the named plane with a free face, and under uniaxial stress a bar along the named direction with free sides, both by linear elasticity.", "notes": [], "host_crystal": {"space_group": "Pm-3m", "a_b_c_Å": {"PBEsol": [2.976, 2.976, 2.976], "r²SCAN": [2.983, 2.983, 2.983], "RPBE": [3.021, 3.021, 3.021]}, "volume_per_atom_Å3": {"PBEsol": 13.18, "r²SCAN": 13.27, "RPBE": 13.79}, "bulk_modulus_GPa": {"PBEsol": 219, "r²SCAN": 221, "RPBE": 194}, "elastic_constants_in_PBEsol_GPa": {"C11": 337, "C12": 160, "C44": 136}}, "structure_in_PBEsol": {"point_group_within_0.04_Å": "m-3m", "in_words": "One Ag has 8 Al at 2.68 Å and 6 Ru at 2.94 Å, and lies on a site of Ru, which in the perfect crystal has 8 neighbours at a mean 2.58 Å.", "nearest_atoms_Å": ["Ag 0.00 0.00 0.00", "Al 1.55 1.55 1.55", "Al -1.55 1.55 1.55", "Al 1.55 1.55 -1.55", "Al -1.55 1.55 -1.55", "Al -1.55 -1.55 1.55", "Al 1.55 -1.55 1.55", "Al -1.55 -1.55 -1.55", "Al 1.55 -1.55 -1.55", "Ru 0.00 0.00 2.94", "Ru 2.94 0.00 0.00", "Ru -2.94 0.00 0.00", "Ru 0.00 0.00 -2.94", "Ru 0.00 2.94 0.00", "Ru 0.00 -2.94 0.00"]}, "Bader_charges_and_volumes_in_PBEsol": "Ag -1.03 e and 18.6 Å³; the perfect host's Al +1.95 e and 5.3 Å³; the perfect host's Ru -1.95 e and 21.1 Å³", "elastic_dipole_eV": {"PBEsol": [4.6, 4.6, 4.6, 0.0, 0.0, 0.0], "r²SCAN": [5.0, 5.0, 5.0, 0.0, 0.0, 0.0], "RPBE": [4.9, 4.9, 4.9, 0.0, 0.0, 0.0]}, "relaxation_volume_Å3": {"PBEsol": 3.3, "r²SCAN": 3.6, "RPBE": 4.1}, "slopes_of_the_formation_energy": {"meV_per_%_of_biaxial_strain": {"(0 0 1)": {"PBEsol": -48, "r²SCAN": -54, "RPBE": -52}}, "meV_per_%_of_strain_under_uniaxial_stress": {"[1 0 0]": {"PBEsol": -16, "r²SCAN": -18, "RPBE": -18}}}, "agreement_of_the_methods": "Each of the defect's volumes and slopes has 3 methods. Of the 3 that aren't close to zero, they agree on every sign, and their range is a median 11% of the largest size.", "series_in_PBEsol": {"hydrostatic_pressure": {"volume_change_%": [-1.5, 0.0, 1.5], "pressure_GPa": [3.41, 0.0, -3.17], "defect": {"change_in_formation_energy_meV": [68, 0, -69], "mean_distance_from_Ag_to_its_8_nearest_Al_Å": [2.661, 2.677, 2.693]}}, "biaxial_strain_on_(0 0 1)": {"strain_%": [-2.0, -1.0, 0.0, 1.0, 2.0], "stress_GPa": [-7.35, -3.56, 0.0, 3.35, 6.53], "volume_change_per_unit_strain": 1.05, "defect": {"change_in_formation_energy_meV": [100, 49, 0, -46, -87], "mean_distance_from_Ag_to_its_8_nearest_Al_Å": [2.653, 2.665, 2.677, 2.688, 2.7]}}, "uniaxial_stress_along_[1 0 0]": {"strain_%": [-1.0, 0.0, 1.0], "stress_GPa": [-2.4, 0.0, 2.28], "volume_change_per_unit_strain": 0.36, "defect": {"change_in_formation_energy_meV": [17, 0, -16], "mean_distance_from_Ag_to_its_8_nearest_Al_Å": [2.673, 2.677, 2.681]}}}, "run_times": ["PBEsol relaxation, in the DFT code (128 atoms): 24 s on 32 vCPUs (AMD EPYC).", "PBEsol relaxation and search for lower states of the perfect supercell, in the DFT code (128 atoms): 69 s on 32 vCPUs (AMD EPYC).", "PBEsol relaxation and search for lower states, in the DFT code (128 atoms): 378 s on 32 vCPUs (Intel Xeon).", "PBEsol relaxations and searches for lower states under strain of the perfect supercell, in the DFT code, 3 runs (128 atoms): 167 to 805 s each on 32 vCPUs (AMD EPYC).", "PBEsol relaxations and searches for lower states under strain, in the DFT code, 3 runs (128 atoms): 515 to 1,594 s each on 32 vCPUs (AMD EPYC, Intel Xeon).", "r²SCAN relaxation and search for lower states of the perfect supercell, in the DFT code (128 atoms): 114 s on 32 vCPUs (AMD EPYC).", "r²SCAN relaxation and search for lower states, in the DFT code (128 atoms): 637 s on 32 vCPUs (Intel Xeon).", "RPBE relaxation and search for lower states of the perfect supercell, in the DFT code (128 atoms): 80 s on 32 vCPUs (AMD EPYC).", "RPBE relaxation and search for lower states, in the DFT code (128 atoms): 210 s on 32 vCPUs (AMD EPYC)."]}